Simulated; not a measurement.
{"formula": "Y2CoGeO6", "space_group": "P2_1/c", "property": "lattice thermal conductivity", "of": {"temperature_K": 300}, "method": {"name": "the phonons' Boltzmann equation with three-phonon, four-phonon and isotope scattering but none by spins, and wave-like tunnelling between branches, on forces from r²SCAN+U", "program": "The DFT code, phono3py 4.13 and FourPhonon 1.3, with our own scripts for the force constants", "known_error": "In our test of r²SCAN near 300 K on 44 crystals that are bonded in three dimensions, it lay typically 13% above single crystals' measured values and 50% above polycrystals', and one in ten was off by a factor of 2. None of those was a metal or a magnet, or held hydrogen."}, "notes": ["The crystal is taken as perfectly ordered, and any mixing of its elements on one kind of site, as in a solid solution, would usually lower the conductivity, and greatly if their masses differ widely.", "The conductivity is a mean over directions, for the perfect lattice as it is at 0 K, whether or not that survives to this temperature.", "The force constants were fitted to the forces in 36 randomly displaced supercells, with Born charges found by perturbation theory with PBEsol+U, on the crystal as relaxed in that, with a U of 3.32 eV on Co.", "The strongest bonds set the cubic forces' share, which says little of a loosely held atom.", "The carriers' medians are weighted by the heat that each mode carries, and that of the free path needn't be the product of the other two. These medians follow whichever modes still carry the heat, so more scattering can raise them.", "Branches are counted from the lowest at each wavevector.", "The phonons' mesh has 315 wavevectors, and a listed mode's share of the heat is that of all its equivalent wavevectors together. The modes nearest Γ also stand for the longer waves that the mesh misses, so their shares, and those of the lowest frequencies, depend on the mesh.", "Tunnelling between branches is in the conductivity, and is left out of the shares of the heat and of the medians.", "The heat capacity and the diffusivity too are the vibrations' alone.", "Wavevectors q are in the reciprocal axes of the conventional cell.", "The remaining notes are on the crystal's structure and ground state.", "In our tests on oxides, the gap in r²SCAN with a U missed measured ones by 0.5 eV on average, and was about as often too wide as too narrow.", "r²SCAN+U can choose the wrong magnetic order, or give one to a crystal that really has none."], "values": {"conductivity_W_per_m_K": 6.4, "conductivity_by_axis_W_per_m_K": {"a": 6.2, "b": 6.5, "c": 6.2}, "principal_conductivities_W_per_m_K": [6.1, 6.5, 6.6], "isotopically_pure_conductivity_W_per_m_K": 6.4, "conductivity_in_100_nm_grains_W_per_m_K": 4.4, "frequency_below_which_heat_is_carried_in_100_nm_grains_cm-1": {"50%": 88, "90%": 257}, "percent_of_heat_by_the_lowest_three_branches_in_100_nm_grains": 63, "lattice_thermal_diffusivity_mm2_per_s": 2.2, "isochoric_heat_capacity_MJ_per_m3_K": 2.91, "heat_carriers": {"median_free_path_nm": 42, "median_speed_km_per_s": 3.5, "median_lifetime_ps": 10, "percent_of_heat_capacity_that_carries_half_the_heat": 0.57}, "frequency_below_which_heat_is_carried_cm-1": {"50%": 74, "90%": 210}, "percent_of_heat_by_frequency_cm-1": {"0 to 50": 23, "50 to 100": 49, "100 to 150": 10, "150 to 200": 6, "200 to 250": 5, "250 to 300": 2, "over 300": 5}, "percent_of_heat_by_branch": {"1": 22, "2": 25, "3": 27, "4": 3, "5": 1, "6": 1, "7 to 60": 20}, "modes_that_carry_the_most_heat": [{"branch": 3, "at": "q = (0, 1/7, 0)", "equivalent_wavevectors": 2, "frequency_cm-1": 59, "speed_km_per_s": 6.7, "lifetime_ps": 24, "percent_of_heat": 4.4}, {"branch": 3, "at": "q = (1/9, 0, −1/5)", "equivalent_wavevectors": 2, "frequency_cm-1": 55, "speed_km_per_s": 6.6, "lifetime_ps": 26, "percent_of_heat": 3.8}, {"branch": 3, "at": "q = (1/9, 0, 0)", "equivalent_wavevectors": 2, "frequency_cm-1": 59, "speed_km_per_s": 6.7, "lifetime_ps": 24, "percent_of_heat": 3.8}, {"branch": 3, "at": "q = (0, 1/7, 1/5)", "equivalent_wavevectors": 4, "frequency_cm-1": 89, "speed_km_per_s": 6.7, "lifetime_ps": 11, "percent_of_heat": 3.1}, {"branch": 3, "at": "q = (1/9, 1/7, 0)", "equivalent_wavevectors": 4, "frequency_cm-1": 84, "speed_km_per_s": 6.4, "lifetime_ps": 10, "percent_of_heat": 2.7}, {"branch": 3, "at": "q = (1/9, 1/7, −1/5)", "equivalent_wavevectors": 4, "frequency_cm-1": 82, "speed_km_per_s": 6.6, "lifetime_ps": 9.7, "percent_of_heat": 2.6}, {"branch": 2, "at": "q = (0, 1/7, 0)", "equivalent_wavevectors": 2, "frequency_cm-1": 37, "speed_km_per_s": 4.3, "lifetime_ps": 36, "percent_of_heat": 2.6}, {"branch": 3, "at": "q = (0, 0, 1/5)", "equivalent_wavevectors": 2, "frequency_cm-1": 58, "speed_km_per_s": 6.3, "lifetime_ps": 14, "percent_of_heat": 2.0}], "heat_capacity_weighted_anharmonic_linewidth_percent_of_frequency": 2.1, "cubic_forces_at_classical_thermal_displacements_percent_of_harmonic": 14, "four_phonon_percent_of_heat_carrying_phonons_scattering": 6, "tunnelling_percent_of_conductivity": 8}, "structure": {"cell": {"a": 5.263, "b": 5.591, "c": 9.149, "beta": 124.62}, "sites": [["Y", "4e", 0.2293, 0.0707, 0.7493], ["Co", "2a", 0, 0, 0], ["Ge", "2d", 0.5, 0, 0.5], ["O", "4e", 0.1544, 0.1821, 0.4481], ["O", "4e", 0.2627, 0.7108, 0.4397], ["O", "4e", 0.3731, 0.0396, 0.2621]], "relaxed_in": "r²SCAN+U (U = 2.3 eV on Co)", "starting_structure": "a calculated one from the Alexandria database"}, "ground_state": {"method": "r²SCAN+U", "program": "dft", "energy_above_hull_meV_per_atom": 0, "magnetic_order": "antiferromagnetic"}, "notes_on_the_results": {"notes": ["The direction of the lowest principal value lies 26° from c.", "The forces are those of the antiferromagnetic state that was calculated, at 0 K. Its spins or orbitals then have less symmetry than the crystal, so the fit averages the force constants over their domains, and misses the harmonic forces by 0.2%. Heat that the spins carry is left out, and so is their scattering of phonons. That scattering would lower the lattice's part, above all where the spins are disordered. In our test at 300 K, MnF₂, MnO and MnTe, and NiO and Fe₂O₃ with a U, came out at 0.7 to 1.4 times their measured conductivities, but Cr₂O₃ at 3.4 times.", "The conductivity would be 6% higher without four-phonon scattering, and unchanged in the relaxation-time approximation.", "Our own correction for the longest sound waves, which phono3py's mesh samples poorly, gives 17% of the conductivity.", "The grains' walls are taken to scatter every phonon. The conductivity in grains includes 0.54 W/(m K) of tunnelling, which was calculated again with the walls' scattering added to the modes' widths.", "Tunnelling isn't calculated again for the mean values without four-phonon scattering and with one isotope of each element, but is held at 0.54 W/(m K).", "By the fitted force constants, the lowest optical mode at Γ is 106 cm⁻¹, with 64% of its kinetic energy on Y, 18% on O and 15% on Ge; and the lowest mode of the waves that double the cell, at q = (0, 0, 1/2), is 78 cm⁻¹, moving the atoms mostly along a, with 49% of its kinetic energy on Y, 22% on O, 17% on Ge and 13% on Co. A mode can be low because its atoms are heavy, so these shares needn't show which atom is held most loosely.", "A separate calculation of its harmonic spectrum, by frozen waves, found no imaginary mode at its own wavevectors."]}, "run_times": {"this_property": ["Drawing of randomly displaced supercells: 3 s on 4 vCPUs (AMD EPYC).", "r²SCAN+U single point, 40 runs (spin-polarised): from 77 s (120 atoms, 4 k-points) to 13 min (200 atoms, 2 k-points) on 16 vCPUs (Intel Xeon), summing to 2.0 h.", "PBEsol+U single point, 3 runs (40 atoms, spin-polarised): from 23 s (24 k-points) to 80 s (90 k-points) on 16 vCPUs (Intel Xeon), summing to 2.4 min.", "PBEsol+U search for the lowest filling of the orbitals (40 atoms, 8 k-points, spin-polarised, light settings): 6.3 min on 4 vCPUs (Intel Xeon).", "PBEsol+U relaxation (40 atoms, 24 k-points, spin-polarised, 6 steps): 71 s on 16 vCPUs (Intel Xeon).", "PBEsol+U single point with band energies, 2 runs (40 atoms, 90 k-points, spin-polarised): 88 s (bands at 14 k-points) and 2.1 min (bands at 68 k-points) on 16 vCPUs (Intel Xeon).", "PBEsol+U DFPT permittivity and Born charges with their ground state (40 atoms, 36 k-points, further k-points of its own for the field's response, spin-polarised): 18 min on 16 vCPUs (Intel Xeon).", "phono3py and FourPhonon, phonon Boltzmann transport with three-phonon scattering and randomly sampled four-phonon processes, after a fit of force constants to given forces (20 atoms, 315 three-phonon q-points): 5.0 min on 16 vCPUs (AMD EPYC).", "Together these used 41 vCPU-hours."]}}